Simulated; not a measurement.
{"formula": "CaAl5", "space_group": "P6/mmm", "property": "Bader charges", "method": {"name": "r²SCAN, with Bader's analysis of the density", "program": "our DFT code", "known_error": "In our tests on over 100 crystals, our DFT code's and VASP's mean charges of an element differed by 0.01 e in the median, and by about 0.3 e at most, in perchlorates, where our DFT code's match a calculation with all the electrons."}, "notes": ["Sites are numbered by element in the order of the structure's list, and are given only where an element's atoms differ by 0.05 e or more.", "A Bader charge is not an oxidation state: in a salt it's usually smaller, and in an alloy it also counts how the atoms share the space.", "Our own script averages the atoms' charges, and gives any maximum of the density on a bond between two like atoms of a non-metal or metalloid to those atoms.", "Electrons between the atoms, as in an electride, count as an atom's unless the density has a maximum there."], "structure": {"cell": {"a": 5.595, "c": 4.358}, "sites": [["Ca", "1a", 0, 0, 0], ["Al", "2c", "1/3", "2/3", 0], ["Al", "3g", 0.5, 0, 0.5]], "relaxed_in": "r²SCAN", "starting_structure": "a calculated one from the Open Quantum Materials Database"}, "values": {"mean_charges_e": {"Ca": 1.35, "Al": -0.27}, "charges_of_unlike_sites_e": {"Al1": -0.44, "Al2": -0.16}, "mean_basin_volumes_Å3": {"Ca": 14.9, "Al": 20.6}}, "ground_state": {"method": "r²SCAN", "program": "our DFT code", "energy_above_hull_meV_per_atom": 41, "magnetic_order": "none"}, "run_times": {"this_property": ["Our DFT code, r²SCAN single point with Bader charges (6 atoms, 891 k-points): 15 s on 4 vCPUs (Intel Xeon)."]}}